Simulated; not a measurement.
{"formula": "CdZn4Se5", "space_group": "I-4m2", "property": "point defect", "of": {"defect": "Li on Cd's site"}, "method": {"name": "r²SCAN supercell at one k-point, searched from several starting structures in PBEsol, corrected for its size, and set against HSE06's band edges", "program": "VASP 6.6.1, with our DFT code for the band edges and the permittivity, and pydefect 0.10.1 for the correction", "known_error": "Twenty-four acceptors' levels were 0.26 eV from measured ones on average, and mostly too deep, and localised holes were up to 0.8 eV too deep; formation energies were 0.5 eV off for Schottky and Frenkel pairs, nearly all in halides, and a like calculation of neutral oxygen vacancies was 0.8 eV off."}, "notes": ["Charges from +1 to −1 were calculated, in a supercell of 90 atoms whose images lie 12.2 Å apart. There, at one mean-value k-point, away from Γ, VASP relaxed nine defect structures with PBEsol, and then, with r²SCAN, the best at each charge that the defect held. A relaxation stops, often at its first step in the second functional, once it is predicted to gain under 4 meV more in the first or 8 meV in the second, and that gain is counted. One that runs out of steps may have up to 50 meV left. The size correction (after Kumagai and Oba) uses a static permittivity of 9.6 to 9.8 by axis.", "Only the nearest neighbours are listed, so longer bonds may be left out.", "The remaining notes are on the crystal's structure and ground state.", "The gap in r²SCAN is typically 20 to 30% too narrow, by our tests."], "caution": "Some of these results are doubtful; see the notes after them.", "structure": {"cell": {"a": 4.057, "c": 28.986}, "sites": [["Cd", "2a", 0, 0, 0], ["Zn", "4e", 0, 0, 0.2019], ["Zn", "4e", 0, 0, 0.3944], ["Se", "2c", 0, 0.5, 0.25], ["Se", "4f", 0, 0.5, 0.0578], ["Se", "4f", 0, 0.5, 0.6537]], "relaxed_in": "r²SCAN", "starting_structure": "a calculated one from the Materials Project"}, "values": {"host_band_gap_eV": 2.11, "stable_charges": [0, -1], "further_charges_may_be_stable": true, "transition_levels": [{"charges": "0/-1", "above_valence_band_eV": 0.16, "below_conduction_band_eV": 1.95}], "formation_energy_with_fermi_level_at_valence_band_top_eV": {"+1": 1.23, "0": 0.81, "-1": 0.97}, "formation_energy_with_fermi_level_in_mid_gap_eV": -0.08, "growth_for_these_energies": {"favours_the_defect": "most", "chemical_potentials_from_elements_at_0_K_eV": {"Li": -2.14, "Cd": -1.53}, "in_equilibrium_with": ["the phases into which the crystal would decompose, in its place", "elemental Se", "solid CdSe from the Materials Project", "solid Li₂Se from the Materials Project"]}, "unpaired_electrons": {"0": 1, "-1": 0}}, "ground_state": {"method": "r²SCAN", "program": "our DFT code", "energy_above_hull_meV_per_atom": 9, "magnetic_order": "none"}, "notes_on_the_results": {"notes": ["Aligned by the mean electrostatic potential, HSE06's valence-band top lies 0.32 eV below r²SCAN's, and its conduction-band bottom 0.21 eV above r²SCAN's, whose gap is 1.59 eV with the supercell's settings. Unless it is said below, a deep level stays put while those edges move, so its depth changes by that edge's shift.", "At the level (0/−1) the hole is localised on and around one Se (one with 1 Cd, 1 Li and 2 Zn neighbours), though it is at the point of spreading. Its energy is taken from the orbital that it empties, in the distorted cell with that orbital filled, since r²SCAN would spread it out, and moves with the valence-band top from r²SCAN to HSE06. In our tests holes that spread this far over their neighbours came out 0.2 to 0.3 eV too deep in a cell of the usual size. So this acceptor may really be shallow. It isn't known whether the defect can turn positive, since no starting structure put a second hole into the first one's distortion.", "At a charge of −1, it has 4 Se at 2.51 Å, where Cd had 4 Se at 2.63 Å. At a charge of 0 the defect has the localised hole. 35% of its orbital is on one Se, with 29% in all on two more Se nearby. The first Se's 2 bonds to Zn, of 2.42 Å, lengthen by 0.02 Å, its bond to Li, of 2.51 Å, lengthens by 0.26 Å, and its bond to Cd, of 2.60 Å, lengthens by 0.15 Å. The Se moves 0.21 Å relative to those neighbours.", "At a charge of +1 it or the atoms near it can rearrange, but the best such structure that was found misses being stable by 0.41 eV where it comes nearest: it has 4 Se at 2.38 to 2.56 Å, where Cd had 4 Se at 2.63 Å, and lies 0.4 Å off the site, and 2 Se atoms have moved 0.8 Å off their sites, and two Se have formed a bond of 2.45 Å.", "These energies put the crystal 9 meV per atom above its competing phases of other formulas, which is within the functional's error, so it is taken as level with them, which narrows the chemical potentials' range or fixes them.", "The following capture's numbers are only for information, and aren't settled, since the carrier is loosely trapped, and in GaN such a one's emission came out 0.8 eV too low. At a charge of 0 the defect can capture an electron from the conduction-band bottom, which frees 1.95 eV. The atoms then move, by 3.4 amu^½ Å in mass-weighted distance, and give 0.39 eV to phonons, so the emission peaks at 1.56 eV. Of that relaxation, 0.08 eV is the correction for the cell's size, mostly for the ions' polarisation beyond it. The motion and its forces are only those within the cell. By the forces that set off that motion, the phonons' mean energy is 25 meV, and so the Huang–Rhys factor is 15. That makes the band 0.23 eV wide at half its height in the cold, and 0.35 eV at 300 K. The two states' parabolas cross 1.6 eV up, which is the classical barrier to capture without light. Any error in HSE06's gap passes into these energies.", "With the Fermi level less than 1.14 eV below the conduction-band bottom its energy is below zero, so it would form until it had pushed the Fermi level back.", "The remaining notes are on the crystal's structure and ground state.", "Learned potentials relaxed some other structures of this formula and put them higher, and DFT didn't calculate them, so one may still be lower."]}, "run_times": {"this_property": ["Our DFT code, r²SCAN single point (10 atoms, 49 k-points): 10 s on 4 vCPUs (AMD EPYC).", "Our DFT code, HSE06 single point with band energies (10 atoms, 49 k-points, bands at 1 k-point): 58 s on 16 vCPUs (AMD EPYC).", "Our DFT code, r²SCAN single point with band energies (10 atoms, 81 k-points, bands at 4 k-points): 14 s on 4 vCPUs (AMD EPYC).", "Our DFT code, r²SCAN DFPT Γ-point phonons, permittivity and Born charges with their ground state (10 atoms, 81 k-points, 200-point k-mesh for the density and further k-points of its own for the field's response): 99 s on 16 vCPUs (AMD EPYC).", "pydefect, finite-size charge corrections, 14 runs: 2 to 4 s each on 4 vCPUs, summing to 36 s.", "Its runs, timed or not, include those on the perfect crystal, and any on an element, but not those behind its hull of competing phases."]}}